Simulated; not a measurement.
{"formula": "RbLaO2", "space_group": "R-3m", "property": "vacancy", "of": {"defect": "La vacancy", "charge": 0}, "method": {"name": "r²SCAN supercell, relaxed in a fixed cell", "program": "dft", "known_error": "In 25 pure metals the vacancy's energy was 0.3 eV from the measured one on average and up to 1.1 eV off, and five vacancies other than O's in compounds with a gap were 0.2 to 1.1 eV too low; no alloy or metallic compound was checked, and of magnetic compounds only two oxides, whose O vacancies were 0.3 and 0.9 eV too high."}, "notes": ["It is in a supercell of 64 atoms that repeats every 10.8 Å.", "In the compound the chemical potential of La is at most its element's, and wherever it is lower, the vacancy costs less by as much.", "Only the neutral defect was calculated, though in a crystal with a gap a charged one may cost less.", "The remaining notes are on the crystal's structure and ground state.", "The gap in r²SCAN is typically 20 to 30% too narrow, by our tests."], "caution": "Some of these results are doubtful; see the notes after them.", "values": {"formation_energy_with_its_atom_put_in_its_element_eV": 12.03, "the_same_with_no_atom_moved_eV": 13.88, "element_as": "double hcp La (space group P6_3/mmc)", "change_of_net_moment_muB": 1.0}, "structure": {"cell": {"a": 3.738, "c": 19.607}, "sites": [["Rb", "3a", 0, 0, 0], ["La", "3b", 0, 0, 0.5], ["O", "6c", 0, 0, 0.2275]], "relaxed_in": "r²SCAN", "starting_structure": "a measured one from the Crystallography Open Database"}, "ground_state": {"method": "r²SCAN", "program": "dft", "energy_above_hull_meV_per_atom": 0, "magnetic_order": "none"}, "notes_on_the_results": {"notes": ["Relaxing moves the nearest atoms: 6 O by between 0.94 Å inwards and 0.52 Å outwards. That counts only the distance from the site, and the whole move is up to 2.35 Å. The distances that shorten by 0.4 Å or more, to under 3.6 Å, are 1 O–Rb from 2.99 to 2.59 Å, 1 O–O from 3.22 to 1.37 Å, 1 La–O from 4.48 to 2.95 Å, 1 O–Rb from 4.46 to 3.19 Å, 1 O–Rb from 5.82 to 3.47 Å and 1 O–O from 3.74 to 3.01 Å.", "The crystal's gap in r²SCAN is 3.87 eV, and the vacancy leaves 1.0 empty states in it, about 0.8 eV above the valence band, and 2.0 empty states in it, about 3.2 eV above the valence band. Its filled levels lie up to about 0.2 eV above the valence band.", "Many real oxides, nitrides and halides trap a hole on one or two anions beside a cation's vacancy, and a functional without exact exchange tends to spread it. So such a vacancy's empty levels may lie much deeper in the gap, and nothing here shows that it is a shallow acceptor.", "A learned potential (PET-OMat) gave DFT its first guess. It also pushed the atoms around this vacancy to look for other minima, and the lowest that it reached in that way led DFT to a higher form. Three further starting structures for DFT had a new bond between two of the vacancy's anions, or one anion moved into the empty site. One of the second kind gave the lowest form. Also relaxed: the same site from a starting structure with bonded anions, 0.25 eV higher (its largest move is O's 1.21 Å and its shortest new contact is O–O at 1.33 Å); the same site from a pushed guess, 0.27 eV higher (its largest move is O's 1.02 Å and its shortest new contact is O–O at 1.33 Å); the same site from its first guess, 0.50 eV higher (its largest move is O's 0.40 Å)."]}, "run_times": {"this_property": ["The learned potential PET-OMat, relaxations of a supercell with a vacancy (63 atoms, 1 defect position): 37 s on 16 vCPUs (AMD EPYC).", "r²SCAN relaxation in a fixed cell, 13 runs (4 k-points): from 14 s (63 atoms, 6 steps) to 70 s (63 atoms, spin-polarised, 11 steps) on 16 vCPUs (AMD EPYC), summing to 7.9 min.", "r²SCAN single point, 15 runs (63 atoms, spin-polarised): from 21 s (4 k-points) to 1.9 min (3×3×3 k-mesh) on 16 vCPUs (AMD EPYC), summing to 8.9 min.", "r²SCAN single point, 6 runs: from 3 s (4 atoms, 64 k-points) to 49 s (63 atoms, 4 k-points, spin-polarised) on 4 vCPUs, summing to 2.7 min.", "Together these used 4.8 vCPU-hours.", "Its runs, timed or not, include those on the perfect crystal, but not any shared ones behind its element's energy."]}}